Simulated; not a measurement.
{"formula": "VP2", "space_group": "C2/m", "property": "phonon-limited electrical resistivity", "method": {"name": "An attempt at harmonic phonons and their coupling to the electrons by linear response in r²SCAN, without spin–orbit coupling, and then at the Boltzmann equation, whose result our own script scales to the converged plasma energy", "program": "dft"}, "notes": ["The DFT code relaxed the crystal again in r²SCAN, where its volume is the same. Linear response gave its harmonic phonons and their coupling to the electrons, on a mesh that stands for a supercell 12 Å wide. The electrons' smearing of 0.4 eV, with which the phonons were calculated, can hide a weak charge-density wave. For the sums over the Fermi surface, the phonons and their coupling were interpolated onto a much denser mesh."], "caution": "Some of these results are doubtful; see the notes after them.", "structure": {"cell": {"a": 8.41, "b": 3.111, "c": 7.157, "beta": 119.19}, "sites": [["V", "4i", 0.1564, 0, 0.1983], ["P", "4i", 0.1428, 0, 0.5302], ["P", "4i", 0.3992, 0, 0.0968]], "relaxed_in": "r²SCAN", "starting_structure": "a calculated one from the Materials Project"}, "values": {"resistivity_300K_microohm_cm": null}, "ground_state": {"method": "r²SCAN", "program": "dft", "energy_above_hull_meV_per_atom": 0, "magnetic_order": "none"}, "notes_on_the_results": {"notes": ["No value is given. It is a semimetal or a poor metal, with a plasma energy of 1.2 eV in r²SCAN, whose few carriers depend too much on the functional and the mesh.", "The run's numbers follow all the same. They may be far off.", "By the Boltzmann equation, phonons give a perfect crystal 64.3 μΩ cm at 300 K, as the inverse of its mean conductivity. Its principal values are 34.2 at 27° to c, 107 along b and 124 at 3° to a.", "Carriers, in r²SCAN: a plasma energy of 1.18 eV, 0.10 states per eV per atom at the Fermi level, and a root mean square speed of 0.27 × 10⁶ m/s. The plasma energy is a root mean square over directions. Its principal values are 0.876 at 2° to a, 0.911 along b and 1.61 at 27° to c.", "Scattering: λ = 0.10, and λ_tr = 0.10 with each collision counted by how much it turns the current. Half of λ_tr comes from phonons under 36.7 meV. The lifetime, by Drude's formula, is 54.4 fs.", "In μΩ cm, the resistivity is 1207 λ_tr over the square of the plasma energy in eV, times 0.85 for how fully 300 K excites the phonons, and times 0.88 for the rest: the current favours the states that scatter least, and the bands change within kT of the Fermi level. With only the temperature and the phonons' excitation changed, as in Ziman's formula, it rises by 0.435% per K at 300 K, and falls to 4.45 μΩ cm at 77 K, where that formula errs high. Half of the resistivity at 77 K comes from phonons under 19.8 meV.", "The mean free path, weighted by the current, is 16.8 nm. A square wire 8 nm wide along the best of three directions at right angles would have 83.6 μΩ cm, if its walls scatter every electron diffusely. Wires in other directions may differ: in our two tests on cubic metals, they gave up to 7% more in NiAl, and about twice as much in ReO₃.", "By Drude's formula, the resistivity is scaled from the plasma energy on the Fermi surface's mesh to the converged one. The mean free path isn't scaled, and its change with the mesh isn't given. With an eighth of the points on the mesh for the Fermi surface, the resistivity comes out 2% lower, and changes by up to 2% along single directions, and the wire's differs by 1%. The full mesh's density of states is within 3% of the converged one. The phonons' own mesh wasn't refined. At q = (0, 0, 0.5), q = (0.5, 0.5, 0) and q = (1, 0, −0.5) in the reciprocal axes of the cell that is given, where a distortion would double the primitive cell, the phonons are merely interpolated, so an instability there could be missed."], "on_the_method": {"known_error": "In our tests it gave 0.35 to 1.6 times the measured resistivities of 37 compounds, and typically 0.85 times. Those runs had passed the checks that this one failed."}}, "run_times": {"this_property": ["r²SCAN single point, 2 runs (6 atoms): 7 s (108 k-points) and 8 s (1,080 k-points) on 4 vCPUs.", "r²SCAN relaxation (6 atoms, 480 k-points, 3 steps): 6 s on 16 vCPUs (AMD EPYC).", "r²SCAN DFPT electron–phonon coupling with its ground state, Boltzmann resistivity and Eliashberg equations (6 atoms, 648 k-points, 24-point q-mesh, 12,288-point fine k- and q-mesh): 46 min on 60 vCPUs (Intel Xeon).", "Together these used 46 vCPU-hours."]}}